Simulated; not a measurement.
{"formula": "Sr2AlRuO6", "space_group": "R-3m", "property": "magnetic ground state among collinear orders", "method": {"name": "r²SCAN", "program": "dft", "known_error": "On insulators without a U in our tests, it told rightly whether a magnet has a net moment or is an antiferromagnet in 124 of 135, missed measured ordered moments by 0.4 μB on average, and gave an order to 9 of 22 that really have none. Its competing phases and elements may have used any of our builds. Put on one zero, their energies agreed within 0.13 meV per atom in nine of ten, but about one magnetic run in fifty ended in another state."}, "notes": ["The moments are spins alone, and a site's is that within a sphere whose radius is about 0.4 of its atom's shortest bond. That holds only a third to three quarters of a 4d or 5d ion's spin.", "A label such as O1 counts that element's sites, in the structure's order."], "caution": "Some of these results are doubtful; see the notes after them.", "structure": {"cell": {"a": 5.51, "c": 27.475}, "sites": [["Sr", "6c", 0, 0, 0.1303], ["Sr", "6c", 0, 0, 0.2835], ["Al", "3a", 0, 0, 0], ["Al", "3b", 0, 0, 0.5], ["Ru", "6c", 0, 0, 0.4085], ["O", "18h", 0.1552, 0.8448, 0.4568], ["O", "18h", 0.1627, 0.8373, 0.039]], "relaxed_in": "r²SCAN", "starting_structure": "a calculated one from the Alexandria database"}, "values": {"magnetic_order": "antiferromagnetic", "kind_of_order_is_decided_in_this_method": true, "net_moment_μB_per_formula_unit": 0.0, "site_moments_μB": {"Ru": [1.44, -1.44], "O1": [0.05, -0.05], "O2": [0.18, -0.18]}, "list_of_orders": [{"order": "the ground state's order (spins opposed in all of the Ru–Ru pairs at 5.01 Å and all at 5.24 Å)", "energy_meV_per_magnetic_atom": -90}, {"order": "spins opposed in none of the Ru–Ru pairs at 5.01 Å and all at 5.24 Å", "energy_meV_per_magnetic_atom": -88}, {"order": "spins opposed in all of the Ru–Ru pairs at 5.01 Å and 2/3 at 5.24 Å", "energy_meV_per_magnetic_atom": -86}, {"order": "spins opposed in none of the Ru–Ru pairs at 5.01 Å and 2/3 at 5.24 Å", "energy_meV_per_magnetic_atom": -84}, {"order": "parallel spins", "energy_meV_per_magnetic_atom": 0}]}, "ground_state": {"method": "r²SCAN", "program": "dft", "energy_above_hull_meV_per_atom": 55}, "notes_on_the_results": {"notes": ["By their coarse meshes of k-points, the list's energies can be several meV off.", "The crystal lies 55 meV per atom above another structure of this formula, one from Alexandria in space group Fm-3m.", "Spins are opposed in all of the Ru–Ru pairs at 5.03 Å and in all at 5.21 Å. The spins form alternating (001) layers, 4.1 to 5.0 Å apart.", "This is the lowest state found from nine collinear starts. The list's distances and energies, per Ru, are from rougher runs with fewer k-points, on the structure relaxed from parallel spins. With the two compared states relaxed and with the full k-points, this state lies 94 meV per Ru below parallel spins. The list leaves out further states, from −59 up.", "Without a U, the gap in r²SCAN of a compound with moments on an open d shell can be several times too narrow.", "The ground state leaves out spin–orbit coupling, which is strong on Ru, and can change or remove the moments, and with them the order and any gap."]}}